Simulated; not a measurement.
{"formula": "In12GaBi3", "space_group": "P4/mmm", "property": "orbital make-up of the electronic states", "method": {"name": "r²SCAN, with Löwdin's projections of the states", "program": "our DFT code", "known_error": "In our tests on 61 crystals, our DFT code and VASP agreed within 0.05 eV on a centre and 1 point on a share nine times in ten, but another choice of orbitals often changes a share by 10 to 60% of itself, and typically moves a centre by 0.1 eV, or by 0.3 for an early metal's d and 0.7 for a metal's p."}, "notes": ["Our DFT code projects the states on free atoms' orbitals, made orthogonal by Löwdin's method, and our own script averages over energy, so counts and shares are approximate.", "A shell's centre is the mean energy of the middle 80% of its filled states, over all its element's atoms, and its marks are the means around their 10% and 90% points. Its count includes its share of the bonds, so a formally empty shell has one too.", "Energies are from the Fermi level, and states are counted down to −17 eV. A shell may have gaps between its marks, so its centre is a mean and needn't be a level. Weight in a distant band can pull a mark far out, and the centre too.", "Densities of states are of both spins, and are converged to about 5%, except beside narrow peaks and in dips. Those at the Fermi level are averaged over about 0.1 eV, so beside a steep edge they take in its tail.", "The rest of the states lies in shells that aren't named, such as most elements' outer s, or in no orbital, as between the atoms.", "These states are calculated without spin–orbit coupling, which would split Bi 6p and In 5p."], "structure": {"cell": {"a": 4.973, "c": 17.691}, "sites": [["In", "1a", 0, 0, 0], ["In", "1b", 0, 0, 0.5], ["In", "2g", 0, 0, 0.2473], ["In", "4i", 0, 0.5, 0.1134], ["In", "4i", 0, 0.5, 0.3714], ["Ga", "1c", 0.5, 0.5, 0], ["Bi", "1d", 0.5, 0.5, 0.5], ["Bi", "2h", 0.5, 0.5, 0.2361]], "relaxed_in": "r²SCAN", "starting_structure": "a calculated one from the Alexandria database"}, "values": {"filled_shells": {"In 5s": {"electrons_per_atom": 1.4, "centre_eV": -4.43, "lower_mark_eV": -7.7, "upper_mark_eV": -1.0}, "In 5p": {"electrons_per_atom": 1.6, "centre_eV": -3.67, "lower_mark_eV": null, "upper_mark_eV": -0.7}, "Ga 4s": {"electrons_per_atom": 1.5, "centre_eV": -5.0, "lower_mark_eV": -8.5, "upper_mark_eV": -1.4}, "Ga 4p": {"electrons_per_atom": 1.6, "centre_eV": -3.56, "lower_mark_eV": -7.7, "upper_mark_eV": -0.5}, "Bi 6s": {"electrons_per_atom": 1.8, "centre_eV": -10.63, "lower_mark_eV": -11.8, "upper_mark_eV": -4.4}, "Bi 6p": {"electrons_per_atom": 3.0, "centre_eV": -2.77, "lower_mark_eV": -6.6, "upper_mark_eV": -0.6}}, "states_at_the_fermi_level_per_eV_per_atom": 0.48, "mean_states_per_eV_per_atom_in_ranges_from_the_fermi_level": {"−1.5 to 0 eV": 0.46, "−0.3 to 0 eV": 0.41, "0 to 0.3 eV": 0.47, "0 to 1.5 eV": 0.47}, "shares_at_the_fermi_level_percent": {"In 5p": 46, "In 5s": 22, "Bi 6p": 20, "Ga 4p": 6, "Bi 6s": 2, "Ga 4s": 1, "the rest": 3}, "states_at_the_fermi_level_per_eV_per_atom_of_its_element": {"In 5s": 0.14, "In 5p": 0.29, "Ga 4s": 0.066, "Ga 4p": 0.49, "Bi 6s": 0.055, "Bi 6p": 0.52}}, "ground_state": {"method": "r²SCAN", "program": "our DFT code", "energy_above_hull_meV_per_atom": 92, "magnetic_order": "none"}, "notes_on_the_results": {"notes": ["Part of In 5p lies far down, among the s bands, which pull its lower mark down to −9.2 eV, so that isn't given as a value.", "Within 1.5 eV of the Fermi level the density of states, per eV and atom and averaged over about 0.1 eV, is highest (0.52) at the upper end of that range. Within 1.5 eV of the Fermi level it is lowest (0.40) at −0.15 eV."]}, "run_times": {"this_property": ["Our DFT code, r²SCAN single point with density of states (16 atoms, 147 k-points, 676-point k-mesh for the density of states): 50 s on 16 vCPUs (Intel Xeon)."]}}